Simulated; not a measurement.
{"material": "amorphous Al₀.₇Be₀.₃O₁.₁₆N₀.₁₃ on GaN", "family": "amorphous insulators on GaN and silicon carbide", "design": {"channel": "GaN", "host": "Al", "guest": "Be", "share": 0.3, "nitrogen": 0.1}, "what": "one cell of amorphous Al₀.₇Be₀.₃O₁.₁₆N₀.₁₃", "formula": "Al42Be18N8O69", "method": "Quenched from the melt with the learned potential PET-MAD, which also gave the vibrations, and relaxed with its cell in r²SCAN (our DFT code). The gap with vibrations is from one snapshot, so its difference from the gap at rest is noisy. A gap is at Γ. It passes over one filled level for every 20 anions, and up to as many empty ones that are spread over fewer than ten atoms. The optical permittivity is from r²SCAN in VASP.", "check_against_measurements": {"summary": "Barriers for holes were compared with 18 photoemission values from three groups, mostly of simple oxides on GaN. A change of insulator within one group's values was 0.63 eV off, against 1.03 eV for predicting no change, but among the metal oxides alone it was hardly better than predicting no change. Barriers for electrons failed the same check (1.6 eV off, no better than no change), and oxynitrides, the interface's own dipole and the other properties are unchecked.", "properties": {"barrier for holes": {"bar": "missed, with an error in a change of 0.63 eV, where 0.5 was allowed and predicting no change gives 1.03", "least_change_taken_as_resolved": "0.65 eV"}}, "failed": {"barrier for electrons": "an error in a change of 1.63 eV, against a bar of 0.50 and 1.60 for predicting no change"}}, "known_limit": "Against 12 measured cases on GaN and SiC, ten of this method's conduction edges were within about 0.8 eV, as often high as low. MgO's was about 3 eV too low, and that of an oxide of Al and Ti 1.5 eV too high. So a change in the barrier for electrons between insulators was no better than predicting none.", "caveats": ["By our own rule, a cell is partly crystallised if its cations' strongest Bragg peak is over half a perfect crystal's. Glassy ones have 0.15 to 0.4 of it, and some lie between.", "The hybrid's gaps of these glasses can miss those of real films by about 2 eV either way. Silica's is 9.9 eV against a measured 8.9 (Afanas'ev and Stesmans, 2000), and MgO's barriers on GaN are 2.3 eV for holes and 0.1 for electrons, against a measured 1.2 and 2.8 (Supardan and colleagues, 2019)."], "quench_ps": 13.8, "partly_crystallised": false, "gap_ev": {"r2scan": 3.984, "hse06": 4.947, "dielectric_dependent_pbe0": 6.714, "dielectric_dependent_pbe0_with_vibrations": 6.209}, "cations": {"Al": {"anions_around": 4.214, "median_bond_angstrom": 1.799}, "Be": {"anions_around": 3.278, "median_bond_angstrom": 1.595}}, "largest_force_left_ev_angstrom": 0.054, "structure_from_learned_potential": {"lattice_angstrom": [[11.569, 0.0, 0.0], [0.0, 11.569, 0.0], [0.0, 0.0, 11.569]], "sites_fractional": [["Al", 0.5816, 0.3592, 0.4191], ["Be", 0.1184, 0.816, 0.8957], ["Al", 0.4954, 0.2053, 0.0087], ["O", 0.689, 0.8586, 0.9133], ["Be", 0.0265, 0.9169, 0.237], ["Al", 0.7465, 0.1082, 0.9843], ["Al", 0.5676, 0.9968, 0.5964], ["O", 0.8574, 0.4299, 0.6698], ["N", 0.5209, 0.343, 0.1034], ["O", 0.1555, 0.6274, 0.432], ["Al", 0.099, 0.0543, 0.4184], ["O", 0.1181, 0.7024, 0.9597], ["O", 0.7728, 0.2204, 0.0767], ["O", 0.009, 0.2571, 0.7113], ["Al", 0.5745, 0.868, 0.2956], ["Al", 0.5586, 0.6612, 0.1065], ["O", 0.4251, 0.0423, 0.5481], ["Al", 0.0271, 0.235, 0.8735], ["Be", 0.2724, 0.5816, 0.7494], ["O", 0.8074, 0.8657, 0.7002], ["Be", 0.9817, 0.3737, 0.6597], ["Al", 0.0762, 0.7005, 0.1096], ["O", 0.5871, 0.553, 0.2126], ["Be", 0.0757, 0.6054, 0.7374], ["O", 0.1696, 0.0637, 0.5586], ["Al", 0.5705, 0.7731, 0.8681], ["Al", 0.8696, 0.3325, 0.0618], ["Al", 0.7903, 0.0135, 0.2255], ["O", 0.7172, 0.7028, 0.0867], ["Al", 0.3442, 0.941, 0.8615], ["O", 0.0931, 0.4212, 0.5933], ["O", 0.4094, 0.2949, 0.9172], ["O", 0.3516, 0.6651, 0.8167], ["O", 0.2509, 0.2405, 0.6862], ["Be", 0.8713, 0.139, 0.4112], ["O", 0.1795, 0.6455, 0.197], ["O", 0.3065, 0.4826, 0.2468], ["O", 0.5466, 0.6425, 0.9498], ["Be", 0.7847, 0.3377, 0.4069], ["Al", 0.2044, 0.4385, 0.8968], ["O", 0.947, 0.6507, 0.7097], ["Be", 0.4138, 0.3953, 0.0084], ["O", 0.2967, 0.8839, 0.1794], ["Al", 0.1902, 0.9242, 0.0826], ["O", 0.5614, 0.0174, 0.3329], ["O", 0.0787, 0.0841, 0.7961], ["Al", 0.3897, 0.6312, 0.9591], ["Al", 0.261, 0.6073, 0.3197], ["O", 0.276, 0.4514, 0.7602], ["O", 0.6117, 0.7208, 0.3597], ["Be", 0.6304, 0.1309, 0.7928], ["Al", 0.9581, 0.89, 0.4645], ["O", 0.452, 0.8546, 0.9115], ["O", 0.0613, 0.8516, 0.1258], ["O", 0.7665, 0.1154, 0.3328], ["Al", 0.2941, 0.9677, 0.5837], ["Al", 0.2441, 0.3876, 0.626], ["Al", 0.0724, 0.5014, 0.4612], ["O", 0.6079, 0.1429, 0.9255], ["Al", 0.2769, 0.889, 0.3405], ["Be", 0.0323, 0.5997, 0.9435], ["Al", 0.1561, 0.7399, 0.5387], ["O", 0.5382, 0.4986, 0.4421], ["Al", 0.3377, 0.7423, 0.6814], ["O", 0.8179, 0.0383, 0.8622], ["N", 0.3945, 0.6727, 0.1134], ["O", 0.8588, 0.6592, 0.2679], ["Al", 0.8616, 0.5711, 0.6041], ["O", 0.1117, 0.4043, 0.3464], ["O", 0.6146, 0.7388, 0.7298], ["Al", 0.4461, 0.7598, 0.4693], ["O", 0.5836, 0.8588, 0.5385], ["O", 0.4296, 0.8509, 0.3439], ["Al", 0.8264, 0.6055, 0.1329], ["Al", 0.0222, 0.1304, 0.1362], ["O", 0.1668, 0.0703, 0.1225], ["Al", 0.6864, 0.8526, 0.0662], ["Al", 0.7665, 0.7441, 0.346], ["O", 0.7002, 0.3249, 0.5232], ["O", 0.0041, 0.8648, 0.8387], ["O", 0.961, 0.6086, 0.0577], ["Be", 0.7332, 0.9373, 0.8044], ["O", 0.6975, 0.3703, 0.3135], ["N", 0.3112, 0.4923, 0.0001], ["O", 0.7854, 0.4562, 0.1098], ["O", 0.0919, 0.1627, 0.3152], ["Al", 0.6477, 0.4169, 0.1735], ["O", 0.6096, 0.474, 0.7131], ["Al", 0.2799, 0.1244, 0.2067], ["O", 0.948, 0.0467, 0.4702], ["O", 0.9809, 0.2797, 0.1639], ["O", 0.3982, 0.6376, 0.3778], ["O", 0.7331, 0.9966, 0.0869], ["Be", 0.4132, 0.5411, 0.4961], ["Al", 0.9696, 0.0119, 0.8725], ["O", 0.932, 0.5436, 0.4775], ["N", 0.1863, 0.6661, 0.6764], ["Be", 0.3041, 0.5604, 0.1296], ["Al", 0.3005, 0.2239, 0.8373], ["Al", 0.9458, 0.8037, 0.7105], ["O", 0.416, 0.1389, 0.13], ["O", 0.3011, 0.0494, 0.3432], ["O", 0.2119, 0.9033, 0.9362], ["Be", 0.404, 0.8045, 0.1441], ["Al", 0.7094, 0.7912, 0.604], ["O", 0.9333, 0.337, 0.9287], ["O", 0.6496, 0.1011, 0.5206], ["O", 0.7351, 0.8761, 0.2644], ["O", 0.9896, 0.1141, 0.9866], ["O", 0.8243, 0.8159, 0.4702], ["O", 0.6215, 0.0088, 0.7375], ["Be", 0.5409, 0.5942, 0.3392], ["O", 0.0315, 0.8289, 0.5833], ["Be", 0.6797, 0.2054, 0.5869], ["Be", 0.641, 0.1141, 0.3812], ["O", 0.941, 0.0185, 0.2072], ["Al", 0.714, 0.3781, 0.6825], ["Al", 0.1205, 0.1577, 0.6726], ["O", 0.9015, 0.2744, 0.409], ["N", 0.2832, 0.8323, 0.5009], ["O", 0.5472, 0.8326, 0.1422], ["Al", 0.4444, 0.271, 0.2231], ["O", 0.1719, 0.2872, 0.9019], ["N", 0.4426, 0.6552, 0.5933], ["Al", 0.0172, 0.293, 0.3113], ["O", 0.2892, 0.2698, 0.2451], ["Al", 0.4417, 0.0894, 0.3997], ["N", 0.507, 0.2314, 0.366], ["Al", 0.5823, 0.6075, 0.655], ["O", 0.3216, 0.8951, 0.7157], ["O", 0.0796, 0.5207, 0.8482], ["O", 0.68, 0.2317, 0.7165], ["O", 0.726, 0.6374, 0.581], ["O", 0.3518, 0.0882, 0.8604], ["N", 0.0926, 0.9049, 0.3588], ["O", 0.3201, 0.4441, 0.5136], ["Be", 0.2365, 0.3828, 0.288]]}, "structure_after_r2scan": {"lattice_angstrom": [[11.168, 0.126, 0.219], [0.126, 11.815, 0.026], [0.219, 0.026, 11.689]], "sites_fractional": [["Al", 0.5739, 0.3572, 0.4199], ["Be", 0.1238, 0.8194, 0.8955], ["Al", 0.4987, 0.2052, 0.0168], ["O", 0.6919, 0.8565, 0.9097], ["Be", 0.0259, 0.9255, 0.2366], ["Al", 0.7559, 0.103, 0.9827], ["Al", 0.5677, 0.998, 0.5967], ["O", 0.8482, 0.4273, 0.6766], ["N", 0.5241, 0.3409, 0.1081], ["O", 0.1489, 0.6229, 0.4402], ["Al", 0.102, 0.0545, 0.4194], ["O", 0.1262, 0.7108, 0.9637], ["O", 0.7845, 0.2086, 0.0791], ["O", 0.0089, 0.2559, 0.7096], ["Al", 0.5745, 0.8698, 0.2915], ["Al", 0.5631, 0.6628, 0.1037], ["O", 0.4204, 0.0385, 0.5478], ["Al", 0.0284, 0.2322, 0.8678], ["Be", 0.2782, 0.5798, 0.7522], ["O", 0.805, 0.8614, 0.6978], ["Be", 0.9772, 0.3722, 0.6645], ["Al", 0.0754, 0.7108, 0.1132], ["O", 0.5907, 0.5572, 0.2102], ["Be", 0.0748, 0.6008, 0.7384], ["O", 0.1693, 0.0626, 0.558], ["Al", 0.5705, 0.7741, 0.8694], ["Al", 0.871, 0.3285, 0.0633], ["Al", 0.7842, 0.0141, 0.224], ["O", 0.7258, 0.7036, 0.0842], ["Al", 0.3454, 0.9458, 0.8555], ["O", 0.0915, 0.4274, 0.6018], ["O", 0.4108, 0.2906, 0.9246], ["O", 0.3598, 0.6596, 0.8174], ["O", 0.2593, 0.2452, 0.6825], ["Be", 0.8662, 0.1369, 0.4079], ["O", 0.1727, 0.6566, 0.2063], ["O", 0.3035, 0.4901, 0.2474], ["O", 0.5552, 0.6448, 0.9488], ["Be", 0.7852, 0.3419, 0.4102], ["Al", 0.2067, 0.4365, 0.8985], ["O", 0.9448, 0.6456, 0.7038], ["Be", 0.4144, 0.3918, 0.0142], ["O", 0.296, 0.8849, 0.1761], ["Al", 0.1919, 0.9336, 0.0814], ["O", 0.5623, 0.0166, 0.3323], ["O", 0.0897, 0.086, 0.7903], ["Al", 0.3934, 0.6265, 0.959], ["Al", 0.2559, 0.6126, 0.3211], ["O", 0.2826, 0.4512, 0.7611], ["O", 0.6093, 0.7228, 0.3609], ["Be", 0.6263, 0.1293, 0.7947], ["Al", 0.9585, 0.8915, 0.4651], ["O", 0.4469, 0.8557, 0.9148], ["O", 0.0585, 0.8596, 0.1253], ["O", 0.7634, 0.1174, 0.3278], ["Al", 0.2905, 0.9588, 0.5839], ["Al", 0.2483, 0.3907, 0.6292], ["Al", 0.0677, 0.4964, 0.465], ["O", 0.6132, 0.1413, 0.929], ["Al", 0.2717, 0.8894, 0.3375], ["Be", 0.0438, 0.6081, 0.9495], ["Al", 0.1587, 0.7332, 0.5443], ["O", 0.5384, 0.4984, 0.4341], ["Al", 0.3413, 0.7397, 0.6865], ["O", 0.8216, 0.0334, 0.8553], ["N", 0.3939, 0.6722, 0.1097], ["O", 0.8595, 0.6544, 0.2693], ["Al", 0.8555, 0.5643, 0.6072], ["O", 0.1082, 0.4028, 0.3501], ["O", 0.6044, 0.7409, 0.7292], ["Al", 0.4453, 0.7596, 0.4646], ["O", 0.5829, 0.8621, 0.5405], ["O", 0.4275, 0.8515, 0.3417], ["Al", 0.8291, 0.6015, 0.1368], ["Al", 0.0115, 0.1306, 0.121], ["O", 0.1644, 0.0769, 0.1218], ["Al", 0.6922, 0.8505, 0.0602], ["Al", 0.7686, 0.7451, 0.3474], ["O", 0.6921, 0.3247, 0.5254], ["O", 0.01, 0.8623, 0.83], ["O", 0.9689, 0.6118, 0.0625], ["Be", 0.7333, 0.9372, 0.8005], ["O", 0.6973, 0.369, 0.3147], ["N", 0.3117, 0.4917, 0.0024], ["O", 0.7902, 0.4537, 0.1121], ["O", 0.1073, 0.1653, 0.321], ["Al", 0.6467, 0.4189, 0.1786], ["O", 0.5962, 0.4766, 0.7122], ["Al", 0.2585, 0.1372, 0.2223], ["O", 0.9432, 0.0457, 0.4688], ["O", 0.9885, 0.2768, 0.1622], ["O", 0.3954, 0.6404, 0.3761], ["O", 0.7374, 0.9911, 0.0838], ["Be", 0.4135, 0.5442, 0.4947], ["Al", 0.979, 0.0086, 0.8616], ["O", 0.9175, 0.5231, 0.4774], ["N", 0.1892, 0.6658, 0.6826], ["Be", 0.3057, 0.5612, 0.1307], ["Al", 0.3091, 0.2246, 0.8331], ["Al", 0.9466, 0.7969, 0.7092], ["O", 0.4124, 0.1417, 0.136], ["O", 0.2958, 0.0476, 0.3444], ["O", 0.207, 0.9151, 0.9346], ["Be", 0.402, 0.8032, 0.1364], ["Al", 0.707, 0.7904, 0.6036], ["O", 0.9324, 0.3325, 0.9281], ["O", 0.6492, 0.1028, 0.5207], ["O", 0.7403, 0.8752, 0.2648], ["O", 0.9876, 0.1097, 0.9757], ["O", 0.8253, 0.8131, 0.4691], ["O", 0.6194, 0.0106, 0.7373], ["Be", 0.5402, 0.5961, 0.3371], ["O", 0.0311, 0.8259, 0.5808], ["Be", 0.6731, 0.2053, 0.5871], ["Be", 0.6353, 0.1189, 0.3809], ["O", 0.9406, 0.0269, 0.2074], ["Al", 0.7006, 0.3755, 0.6828], ["Al", 0.129, 0.161, 0.6681], ["O", 0.9004, 0.268, 0.4073], ["N", 0.2796, 0.8303, 0.4995], ["O", 0.5491, 0.8306, 0.1403], ["Al", 0.4483, 0.2627, 0.2267], ["O", 0.1738, 0.2878, 0.897], ["N", 0.4417, 0.6557, 0.5873], ["Al", 0.0214, 0.2895, 0.3096], ["O", 0.2905, 0.2781, 0.2528], ["Al", 0.436, 0.0858, 0.4015], ["N", 0.5075, 0.2256, 0.3698], ["Al", 0.5774, 0.6106, 0.6581], ["O", 0.3216, 0.89, 0.7157], ["O", 0.0828, 0.5271, 0.8543], ["O", 0.6674, 0.2315, 0.7157], ["O", 0.7225, 0.6392, 0.5826], ["O", 0.3597, 0.0887, 0.8431], ["N", 0.0927, 0.9098, 0.3552], ["O", 0.3237, 0.4445, 0.5131], ["Be", 0.2385, 0.3906, 0.2929]]}, "run_times": ["r²SCAN and HSE06 on the channel's crystal in our DFT code (4 atoms): 11 s on 16 vCPUs (Intel Xeon).", "melt, quench and vibrations of the glass with PET-MAD, 6 runs (137 atoms): 1,790 to 4,891 s each on 4 vCPUs (AMD EPYC, Intel Xeon).", "r²SCAN relaxation of the glass in our DFT code, 6 runs (137 atoms): 186 to 353 s each on 16 vCPUs (Intel Xeon).", "levels of the glass in our DFT code, once with HSE06 and twice with dielectric-dependent PBE0, 6 runs (137 atoms): 240 to 416 s each on 16 vCPUs (Intel Xeon).", "melt and quench of the insulator on the channel with PET-MAD, 10 runs (314 atoms): 966 to 2,227 s each on 16 vCPUs (AMD EPYC, Intel Xeon).", "r²SCAN relaxation of the stack in our DFT code, 10 runs (404 atoms): 318 to 654 s each on 16 vCPUs (Intel Xeon)."]}